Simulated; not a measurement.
{"formula": "LiUI6", "space_group": "P-31m", "property": "magnetic ordering temperature, exchange couplings and magnons", "method": {"name": "r²SCAN+rVV10 fit to collinear orders' energies, with a classical Monte Carlo", "program": "The DFT code and UppASD 6.0.2", "known_error": "Our tests had too few crystals with such spins to give its error."}, "notes": ["These values belong to the calculated collinear order, which may well not be the real one, and another order would have others.", "The couplings are from the energies of collinear orders, with the relaxed crystal held. 10 runs were made, in cells of up to 32 atoms. The k-meshes have 12 to 18 points.", "The Curie–Weiss temperature is much rougher than an ordering temperature, and can have the wrong sign where couplings compete.", "With the same couplings, quantum spins S would have mean-field and Curie–Weiss temperatures (S + 1)/S times as large as these classical ones.", "The remaining notes are on the crystal's structure and ground state.", "A partly filled 5f shell has several states in r²SCAN, and a calculation can end in one that is up to 0.1 eV per atom above the lowest, with another gap and another ranking of the magnetic orders.", "The ground state's moments on uranium are the spins alone, without the orbital moments that spin–orbit coupling brings. The real moments on uranium, and their order, may be quite different, or they may vanish.", "r²SCAN puts the filled 5f levels of uranium too high and the empty ones too low, so the real gap may be much wider than r²SCAN's, as it was by 1.5 to 2 eV in our tests of three dioxides.", "r²SCAN+rVV10 can choose the wrong magnetic order, or give one to a crystal that really has none."], "caution": "Some of these results are doubtful; see the notes after them.", "values": {"neel_temperature_K": null}, "structure": {"cell": {"a": 7.243, "c": 7.032}, "sites": [["Li", "1a", 0, 0, 0], ["U", "1b", 0, 0, 0.5], ["I", "6k", 0.325, 0, 0.2532]], "relaxed_in": "r²SCAN+rVV10", "starting_structure": "a calculated one from the Alexandria database"}, "ground_state": {"method": "r²SCAN+rVV10", "program": "dft", "energy_above_hull_meV_per_atom": 0, "magnetic_order": "antiferromagnetic"}, "notes_on_the_results": {"notes": ["The fit is too poor for any of the figures below to be given as a value. Such a misfit comes from couplings of more than two spins, from orbitals that are filled differently in different orders, or from longer couplings than could be fitted.", "They are fitted to E = −Σ J e·e over pairs of unit vectors, so a positive J favours parallel spins. There are 2 couplings, out to 7.2 Å, which take in those of longer bonds. The fit misses the energies by 0.61 meV per spin, where those energies span 4.6 meV per spin. The spins are U 1.0 μB, as their shares of the net moment when all are parallel. Spin–orbit coupling is left out, and the functional describes the f moments of U badly, so what follows may be far from the truth.", "The chief couplings in meV, each with the first atom's number of such neighbours and how their spins lie: U–U −1.22 (2 at 7.03 Å, opposed), −0.57 (6 at 7.24 Å, 67% opposed).", "All of one atom's couplings add up to: U +3.59 meV. In such a sum each counts as positive where it favours this order. In the model, parallel spins lie 4.7 meV per spin above this order, with the structure held.", "Cooled in UppASD, the model ends in a spiral or canted state, 0.28 meV per spin below this order. That gain is 13.7% of the cooled state's energy. In that state the U–U pairs at 7.24 Å that are parallel in this order have a mean cosine of −0.50, and the U–U pairs at 7.24 Å that are opposed in this order have a mean cosine of −0.50. The gain is under twice what the fit misses its own energies by, so it doesn't show which state is really lower.", "In a classical Monte Carlo (UppASD) the cooled state orders at 9.0 K, against 16 K in mean field. That state isn't the collinear order that was calculated. The Curie–Weiss temperature is −23 K for these classical spins.", "The remaining notes are on the crystal's structure and ground state.", "The crystal's relaxation began in space group C2/m with 8 atoms in the primitive cell, and ended within 0.03 Å of the higher symmetry of space group P-31m."]}, "run_times": {"this_property": ["r²SCAN+rVV10 single point, 10 runs (spin-polarised): from 12 s (16 atoms, 16 k-points) to 45 s (32 atoms, 12 k-points) on 16 vCPUs, summing to 3.7 min.", "UppASD, classical Heisenberg Monte Carlo temperature scan with the model's ground state (2 spins and 8 couplings per cell, supercells of some thousands of spins): 23 s on 16 vCPUs (AMD EPYC).", "Together these used 66 vCPU-minutes."]}}